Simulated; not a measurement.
{"formula": "Nb5B2Sb", "space_group": "I4/mcm", "property": "Mössbauer parameters", "of": {"nucleus": "121Sb"}, "method": {"name": "r²SCAN", "program": "dft", "known_error": "In our tests its isomer shifts missed 16 measured ones by 0.5 mm/s on average, and its quadrupole couplings missed 83 measured ones of various elements, three of them Sb's, by 10% in the median."}, "notes": ["The parameters are for atoms at rest. Velocities are for the γ ray of 37.13 keV. The coupling is eQVzz, for the ground level's tabulated quadrupole moment Q of −543 mb (Stone, IAEA, INDC(NDS)-0833, 2021).", "The isomer shift is against InSb, from the density at the nucleus by a straight line that is fitted to the measured shifts of 16 sites. In our tests that line put InSb itself at +0.47 mm/s, and not at zero. How well it ranks similar crystals hasn't been tested.", "Spin–orbit coupling is left out, which can move the gradients at and beside Sb. In our tests it moved some heavy elements' by next to nothing, and Bi's in Bi₂Se₃ by over half."], "values": {"sites": {"Sb": {"isomer_shift_mm_per_s": 2.79, "quadrupole_coupling_mm_per_s": -3.69, "Vzz_1e21_V_per_m2": 8.42, "asymmetry": 0, "Vzz_axis": "along c (towards a neighbouring Nb)"}}}, "structure": {"cell": {"a": 6.392, "c": 11.981}, "sites": [["Nb", "4c", 0, 0, 0], ["Nb", "16l", 0.1636, 0.6636, 0.1307], ["B", "8h", 0.378, 0.878, 0], ["Sb", "4a", 0, 0, 0.25]], "relaxed_in": "r²SCAN", "starting_structure": "a calculated one from the Alexandria database"}, "ground_state": {"method": "r²SCAN", "program": "dft", "energy_above_hull_meV_per_atom": 52, "magnetic_order": "none"}, "notes_on_the_results": {"notes": ["By Löwdin's projections, Sb's valence shell holds 1.33 s and 3.51 p electrons, of which the p orbital along the axis of Vzz holds 1.12 electrons, and the two across it 1.19 each on average. These counts move charge from anions to cations, so they compare only between sites with like neighbours, and to about 0.03 electron. In our tests an imbalance of under 0.2 electron followed the gradient poorly. In a few test crystals an s electron was worth about −19 mm/s of shift, and a p electron +1."]}, "run_times": {"this_property": ["r²SCAN single point with electric field gradients (16 atoms, 800 k-points): 10 s on 16 vCPUs (AMD EPYC).", "r²SCAN single point with electric field gradients (16 atoms, 432 k-points): 38 s on 4 vCPUs (Intel Xeon).", "r²SCAN single point (16 atoms, 432 k-points): 51 s on 4 vCPUs (Intel Xeon).", "Together these used 8.6 vCPU-minutes."]}}